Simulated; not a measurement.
{"formula": "Sc6SiP2Se3", "space_group": "C2/m", "property": "plasma frequency and Fermi velocity", "method": {"name": "r²SCAN", "program": "The DFT code and BoltzTraP2 26.3.1", "known_error": "In our tests on 28 metals, its plasma frequencies missed the measured ones by 13% in the median and were mostly too high, most of all in the magnets Fe and FeSn, at 1.7 and 2.6 times the measured."}, "notes": ["BoltzTraP2 interpolated the bands from 614 irreducible k-points. The sums over the Fermi surface are at 300 K, without spin–orbit coupling. The plasma frequency is Drude's, unscreened. All electrons are taken to have one mean free path λ, which isn't calculated. Correlations that make electrons heavier are left out."], "structure": {"cell": {"a": 16.773, "b": 3.811, "c": 7.715, "beta": 104.1}, "sites": [["Sc", "4i", 0.1625, 0, 0.0954], ["Sc", "4i", 0.1721, 0, 0.571], ["Sc", "4i", 0.4959, 0, 0.7585], ["Si", "2a", 0, 0, 0], ["P", "4i", 0.3329, 0, 0.6656], ["Se", "2c", 0, 0, 0.5], ["Se", "4i", 0.3326, 0, 0.1679]], "relaxed_in": "r²SCAN", "starting_structure": "a calculated one from the Alexandria database"}, "values": {"plasma_frequency_eV": 3.94, "rms_fermi_velocity_1e5_m_per_s": 5.96, "resistivity_times_mean_free_path_1e-16_ohm_m2": 19.8, "lowest_plasma_frequency_eV": 3.34, "highest_plasma_frequency_eV": 4.26, "resistivity_times_mean_free_path_along_best_axis_1e-16_ohm_m2": 16.9, "resistivity_times_mean_free_path_along_worst_axis_1e-16_ohm_m2": 25.5}, "ground_state": {"method": "r²SCAN", "program": "dft", "energy_above_hull_meV_per_atom": 18, "magnetic_order": "none"}, "notes_on_the_results": {"notes": ["The plasma frequency is 4.26 eV along b, 4.14 at 18° from [101] and 3.34 at 23° from [10−1], with a root mean square of 3.94. On their own k-mesh, these sums have 0.33 states per eV and atom at the Fermi level.", "The resistivity times λ is 16.9 × 10⁻¹⁶ Ω m² along b, 18.9 at 23° from [101] and 25.5 at 18° from [10−1], with a harmonic mean of 19.8."]}, "run_times": {"this_property": ["r²SCAN single point with band energies, 5 runs (12 atoms, 200 k-points): from 12 s (bands at 86 k-points) to 22 s (bands at 320 k-points) on 16 vCPUs (AMD EPYC), summing to 92 s.", "BoltzTraP2, band interpolation and Boltzmann transport, 3 runs (12 atoms, 5 bands): from 5 s (86 irreducible k-points) to 5 s (614 irreducible k-points) on 4 vCPUs (AMD EPYC), summing to 15 s.", "Together these used 26 vCPU-minutes."]}}